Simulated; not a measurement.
{"formula": "TiRh", "space_group": "P4/mmm", "property": "electron–phonon coupling and superconductivity", "method": {"name": "An attempt at harmonic phonons and their coupling to the electrons by linear response in r²SCAN, without spin–orbit coupling", "program": "dft", "known_error": "In our tests, several metals that have been made had an imaginary phonon in PBEsol, and of the 48 that didn't, three had one in r²SCAN."}, "notes": ["The run wasn't on the structure given, but on the one to which it relaxes again in r²SCAN without moments.", "The remaining notes are on the crystal's structure and ground state.", "A real form can lie above another if it is made at high pressure or temperature. DFT can also misrank two forms, as r²SCAN puts rutile above anatase, and hcp Co above bcc."], "caution": "The crystal's structure or ground state is in some doubt; see the notes after the results.", "values": {"electron_phonon_coupling_lambda": null, "superconducting_temperature_K": null}, "structure": {"cell": {"a": 2.945, "c": 3.395}, "sites": [["Ti", "1a", 0, 0, 0], ["Rh", "1d", 0.5, 0.5, 0.5]], "relaxed_in": "r²SCAN", "starting_structure": "a calculated one from the Materials Project"}, "ground_state": {"method": "r²SCAN", "program": "dft", "energy_above_hull_meV_per_atom": 24, "magnetic_order": "antiferromagnetic", "kind_of_order_is_decided_in_this_method": false}, "notes_on_the_results": {"notes": ["No value is given. The ground state has moments, which a run in PBEsol didn't keep, and this calculation is of the crystal without them.", "In r²SCAN it has an imaginary harmonic phonon, of 14.9i meV at q = (0.17, 0.17, 0.5) in the reciprocal axes of the cell that is given. The crystal may distort, or be held by its atoms' own motion, or the functional may be wrong. In that phonon, Ti has 50% of the atoms' mean square displacement and Rh 50%. That displacement is 50% in the plane of a and b and 50% along c. Of the mean square motion between Ti and its nearest neighbours (Rh and Ti), 21% is along the bonds and the rest across them.", "The remaining notes are on the crystal's structure and ground state.", "The crystal lies 24 meV per atom above another structure of this formula, one built by analogy with a form of ZrRh, in space group Cmcm.", "The magnetic order is undecided, since the lowest states are too close to rank with confidence. DFT often gives a metal weak moments that the real one lacks, so this one's may not be real."]}, "run_times": {"this_property": ["r²SCAN single point (2 atoms, 288 k-points): 5 s on 4 vCPUs (AMD EPYC).", "r²SCAN relaxation, 2 runs (2 atoms, 4 steps): 13 s (2,880 k-points) and 19 s (6,776 k-points) on 4 vCPUs (AMD EPYC).", "r²SCAN DFPT electron–phonon coupling with its ground state, Boltzmann resistivity and Eliashberg equations, stopped early after an imaginary phonon (2 atoms, 1,458 k-points, 54-point q-mesh): 46 s on 16 vCPUs (AMD EPYC).", "Together these used 15 vCPU-minutes."]}}